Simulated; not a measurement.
{"property": "binding of a point defect to a dislocation", "host": "ZnS", "host_structure": "zinc-blende", "dislocation": "perfect screw dislocation", "burgers_vector": "1/2⟨110⟩, 3.81 Å long", "line": "⟨110⟩", "form": "shuffle set, in the middle of a six-membered ring (rings as seen along the line)", "defect": "Zn in place of S", "series": ["Substitutes for S, and its vacancy, at the perfect screw dislocation (shuffle set) in ZnS, by defect", "Zn in place of S at the dislocations of ZnS, by dislocation"], "definition": "The defect's energy in the perfect crystal less that at its best place found at the core, each over the same cell without it, so that a positive value means attraction. The defect is defined by the atoms added and removed, and may take any shape. The main value has the Fermi level at the middle of each method's own gap, and on each side the charge that HSE06 makes stable there, among those found. The cores' own bands keep their filling.", "cell": "A periodic cell of 576 atoms, 15.2 Å long along the line, has two straight dislocations of opposite sign. Each lies 19 Å from the nearest other, and the cell was strained to cancel its mean stress, except along the line. They were begun undissociated, and the cell is too small for widely split partials. One dislocation takes the defect.", "method": "Plane-wave PAW DFT in our DFT code, at 0 K, with no vibrations or spin–orbit coupling. Every run has a cutoff of 330 eV (the middle of its fade, and below the program's default for many elements) and Gaussian smearing of 0.01 eV. r²SCAN relaxed the structures, at its own lattice. The values in HSE06 and a dielectric-dependent r²SCAN hybrid (18.4% exact exchange, which is 1/ε∞ in r²SCAN) are single points on those. Each supercell's energy follows our DFT code's search for lower electronic states, magnetic ones included. The reference is a perfect supercell of 576 atoms with the same length along the line. Forces are under 0.02 eV/Å, at the k-point (¼, ¼, ¼). Charged cells have Kumagai and Oba's correction, with r²SCAN's static permittivity (a mean of 8.5), and the two cells are aligned by the potential at the atoms farthest from the cores. A charge counts only where our own test finds its carriers bound to the defect, and not spread through the cell or along a core. A carrier that only a hybrid's own relaxation would trap is missed.", "search": "At the core the learned potential PET-MAD made 56 relaxations, from unlike sites and from random leaps. At each charge of the main search another learned potential relaxed 36 starts. DFT relaxed 35 structures: the lowest of those and some sites picked for their strain or bonding, and at other charges its own lowest and some with a bond opened. The perfect crystal was searched likewise, with 20 in DFT.", "known_errors": "This kind of calculation missed its small check against measurements. In Si, r²SCAN binds neutral O 44% and neutral B 90% more strongly than measured, and neutral Au 53% more weakly, though measurements average over sites. A weaker check of sites, mostly against images of nitride alloys, passed with 9 of 10: in eight cases in GaN, AlN and diamond (four from one experiment) r²SCAN puts the solute on the observed side of the core, as its size alone would, and in GaN it picks the dislocation that gathers more Al, but not the one that gathers more Mg. Binding energies in other hosts, and the charge levels, are unchecked. In 15 repeats, a cell with 1.8 times the atoms changed r²SCAN's binding by 0.025 eV (3%) on average, and by up to 0.08 eV (20%) for a charged dopant in GaAs. In 5, a longer line changed it by 0.016 eV (1%) on average. In 29 random cases, two searches from different seeds, one twice as wide and neither with exchanges of atoms, gave main values within 0.05 eV in 25. For a vacancy and an interstitial in SiC they differed by 0.6 and 0.7 eV (19 and 66%). In 6 cases the energy at some charge differed by over 0.1 eV, so the other charges and the levels are less sure. On 67 bindings in 14 semiconductors, r²SCAN in VASP differed by 0.024 eV (2%) on average, and at most by 0.18 eV (43%), for Cu in InP. That leaves out five in which VASP ended in another spin state, and those in which it gave no value. In 58 tests of r²SCAN, PBEsol and RPBE on small cells, these settings gave forces within 0.5% of those at 600 eV with the default cores.", "doubts": ["Some of these results are doubtful; see the notes after them."], "charge": {"at_the_core": 2, "in_the_perfect_crystal": 2}, "binding_energy_eV": {"r²SCAN": 1.91, "HSE06": 1.79, "dielectric-dependent r²SCAN hybrid": 1.99}, "agreement": "All find attraction. They span 0.20 eV, or 11% of their mean size.", "by_charge": {"+2": {"r²SCAN at the core": "2 S + 3 Zn at 2.35–2.92 Å, 0.0 μB", "r²SCAN in the perfect crystal": "4 Zn at 2.79–2.81 Å, 0.0 μB", "binding_eV": {"r²SCAN": 1.91, "HSE06": 1.79}}, "+1": {"r²SCAN at the core": "2 S + 3 Zn at 2.41–2.59 Å, 1.0 μB", "r²SCAN in the perfect crystal": "4 Zn at 2.45–2.82 Å, 1.0 μB", "binding_eV": {"r²SCAN": 1.83, "HSE06": 1.73}}, "0": {"r²SCAN at the core": "4 Zn + 2 S at 2.44–2.96 Å, 0.0 μB", "r²SCAN in the perfect crystal": "4 Zn at 2.40–2.42 Å, 0.0 μB", "binding_eV": {"r²SCAN": 2.11, "HSE06": 2.22}}, "−1": {"r²SCAN at the core": "4 Zn + 1 S at 2.34–2.74 Å, 1.0 μB", "r²SCAN in the perfect crystal": "4 Zn at 2.33–2.43 Å, 1.0 μB", "binding_eV": {"r²SCAN": 2.1, "HSE06": 2.16}}, "−2": {"r²SCAN at the core": "4 Zn + 1 S at 2.36–2.68 Å, 0.0 μB, but not stable while the clean core is neutral, so the core itself may hold these carriers", "r²SCAN in the perfect crystal": "4 Zn at 2.26–2.40 Å, 0.0 μB, and metastable, as freeing carriers to a band gains 0.30 eV"}}, "charge_levels": {"about": "Transitions between the charges that count, in eV above the perfect crystal's valence edge, so with no shallow, hydrogen-like ones. HSE06 has only the charges that r²SCAN makes stable, or nearly so, in or near its gap, at the core or in the crystal. The core's are given only within the window in which the clean core stays neutral, as judged by the clean array's bands and by opening a bond to trap two carriers. Here it's narrowed by a deeper trap, which separate runs found by relaxing a guest's charged form without the guest.", "r²SCAN": {"crystal's_gap": 2.71, "in_the_perfect_crystal": {"+2/+1": 1.33, "+1/0": 1.53, "0/−1": 2.31}, "window": [0.12, 2.52], "at_the_core": {"+2/0": 1.33, "0/−1": 2.32}, "binding_eV_with_the_Fermi_level_at_the_window's_ends": [1.91, 2.1]}, "HSE06": {"crystal's_gap": 3.38, "in_the_perfect_crystal": {"+2/+1": 1.92, "+1/0": 2.07, "0/−1": 2.9}, "window": [0.43, 3.19], "at_the_core": {"+2/0": 1.78, "0/−1": 2.96}, "binding_eV_with_the_Fermi_level_at_the_window's_ends": [1.79, 2.16]}}, "by_place": {"about": "r²SCAN's binding at each unlike place that it relaxed, with the charge 0 there and in the perfect crystal.", "columns": ["x from the core's middle (Å)", "y", "the clean site's volume (% over the crystal's)", "nearest atoms", "binding (eV)"], "rows": [[-1.8, 1.3, 1.0, "4 Zn + 2 S at 2.44–2.96 Å", 2.11], [1.7, -1.2, -2.6, "4 Zn + 2 S at 2.39–2.68 Å", 2.07], [0.2, -1.3, 0.5, "1 S + 3 Zn at 2.33–2.70 Å", 1.92], [-1.9, -0.9, 0.5, "2 S + 3 Zn at 2.33–2.63 Å", 1.91], [0.1, -2.0, 0.5, "3 Zn + 2 S at 2.32–2.71 Å", 1.47], [-10.8, 7.6, 0.0, "4 Zn at 2.40–2.43 Å", 0.18, "between the dislocations"]]}, "structures_in_r²SCAN": {"about": "Of the main states. Atoms are given in Å from the guest, with z along the line, and at the core y normal to {111}. The crystal's nearest neighbours are 2.33 Å apart. A Löwdin charge depends on its basis, and suits only a comparison of the two places.", "clean_core": {"period_ang": 3.81, "in_7.62_ang_of_line": {"rings_of_3_4_5_or_7_atoms": {}, "atoms_without_their_four_usual_neighbours": {}}, "shortest_and_longest_bonds_ang": {"Zn–S": [2.28, 2.53]}, "least_and_greatest_bond_angle_deg": [91, 132]}, "at_the_core": {"ang_from_the_core's_middle": 1.7, "clean_site's_Voronoi_volume_percent_over_the_crystal's": 0.5, "clean_site's_neighbours": {"Zn": 4}, "electron's_potential_energy_at_the_clean_site_over_the_far_atoms'_eV": 0.08, "nearest_atoms": "2 S + 3 Zn at 2.35–2.92 Å", "ang_off_its_site": 0.96, "host_atoms_that_moved_over_0.3_bonds": 7, "Lowdin_charge_e": 0.87, "moment_added_to_the_cell_muB": 0.0, "charge_correction_eV": 0.35, "atoms": ["Zn 0.00 0.00 0.00", "S 2.29 -0.20 -0.50", "S -0.75 -0.22 -2.25", "Zn -2.01 0.82 1.23", "Zn 0.47 0.81 2.38", "Zn 1.41 0.77 -2.43", "Zn -0.95 -2.94 0.70", "S 0.25 -3.29 -1.18", "S 1.08 3.00 -1.63", "Zn 2.45 -2.48 -0.87", "Zn -2.54 1.08 -2.55", "Zn -0.06 3.87 0.38", "S -2.26 3.10 0.81", "S 0.97 3.09 2.30", "Zn -0.92 -2.45 -3.07", "S 2.38 -0.07 3.36", "S 0.23 -3.18 2.62"]}, "in_the_perfect_crystal": {"nearest_atoms": "4 Zn at 2.79–2.81 Å", "ang_off_its_site": 0.01, "host_atoms_that_moved_over_0.3_bonds": 0, "Lowdin_charge_e": 0.21, "moment_added_to_the_cell_muB": 0.0, "charge_correction_eV": 0.37, "atoms": ["Zn 0.00 0.00 0.00", "Zn 2.63 0.94 0.00", "Zn -1.33 0.94 2.27", "Zn -1.33 0.94 -2.28", "Zn -0.01 -2.81 0.00", "S 3.30 -0.01 1.93", "S 3.30 -0.01 -1.94", "S 0.01 -0.01 3.83", "S 0.01 -0.01 -3.83", "S 1.11 -3.12 1.93", "S 1.11 -3.12 -1.94", "S 2.19 3.15 0.00", "S -1.11 3.15 1.90", "S -2.25 -3.12 0.00", "S -1.11 3.15 -1.90", "S -3.34 -0.01 -1.90", "S -3.34 -0.01 1.90"]}}, "notes_on_the_results": {"doubts": ["Atoms over two bonds from the defect moved by up to 0.9 Å, so the core has shifted or been rebuilt, and the value holds for one defect in each 15 Å of line."]}, "run_times": ["r²SCAN relaxation of the host alone in the dipole's cell, with a search for lower electronic states, in our DFT code (576 atoms): 40 s on one H100.", "a search of a defect's sites and shapes, with the learned potential PET-MAD, 2 runs (576 atoms): 281 to 388 s each on 16 vCPUs (AMD EPYC 9755).", "r²SCAN relaxation of the defect in the dipole's cell, with a search for lower electronic states, in our DFT code, 35 runs (576 atoms): 43 to 153 s each on one H100.", "relaxations with a learned potential, and not DFT, 10 runs (576 atoms): 3 to 14 s each on one shared H100.", "r²SCAN relaxation of the host after the guest has left, in the dipole's cell, with a search for lower electronic states, in our DFT code, 9 runs (576 atoms): 42 to 58 s each on one H100.", "HSE06 single point of the defect in the dipole's cell, with a search for lower electronic states, in our DFT code, 5 runs (576 atoms): 89 to 92 s each on one H100.", "HSE06 single point of the host alone in the dipole's cell, with a search for lower electronic states, in our DFT code (576 atoms): 89 s on one H100.", "r²SCAN relaxation of carriers that the clean core traps, in the dipole's cell, with a search for lower electronic states, in our DFT code, 2 runs (576 atoms): 45 to 57 s each on one H100.", "dielectric-dependent r²SCAN hybrid single point of the defect in the dipole's cell, with a search for lower electronic states, in our DFT code (576 atoms): 125 s on one H100.", "dielectric-dependent r²SCAN hybrid single point of the host alone in the dipole's cell, with a search for lower electronic states, in our DFT code (576 atoms): 123 s on one H100.", "r²SCAN relaxation of the host alone in the perfect supercell, with a search for lower electronic states, in our DFT code (576 atoms): 36 s on one H100.", "r²SCAN relaxation of the defect in the perfect supercell, with a search for lower electronic states, in our DFT code, 20 runs (576 atoms): 41 to 105 s each on one H100.", "HSE06 single point of the defect in the perfect supercell, with a search for lower electronic states, in our DFT code, 5 runs (576 atoms): 85 to 92 s each on one H100.", "HSE06 single point of the host alone in the perfect supercell, with a search for lower electronic states, in our DFT code (576 atoms): 92 s on one H100.", "dielectric-dependent r²SCAN hybrid single point of the defect in the perfect supercell, with a search for lower electronic states, in our DFT code (576 atoms): 121 s on one H100.", "dielectric-dependent r²SCAN hybrid single point of the host alone in the perfect supercell, with a search for lower electronic states, in our DFT code (576 atoms): 130 s on one H100."]}